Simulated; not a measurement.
{"formula": "Ba3Pd3In", "space_group": "Cmcm", "property": "optical response and colour of a metal", "method": {"name": "r²SCAN", "program": "dft", "known_error": "In our tests on 21 metals, its reflectance near 633 nm missed the measured one by 4 percentage points in the median, but by 19 to 28 in copper, TiN and AuAl₂, and in an earlier test by 38 in VN."}, "notes": ["The spectrum is that of independent particles, without local fields or spin–orbit coupling. The free electrons' damping isn't calculated, but taken as 0.1 eV. The transitions between bands are smeared by 0.1 eV, and their lifetimes, which would smooth peaks and dips, are left out.", "A reflectance is a flat surface's at normal incidence, and the colour is that of its mirror reflection in daylight. They and ε are means over polarisations. The film is free-standing and has that mean ε, and the sunlight is AM1.5G. The sphere is far smaller than the wavelength, and a value for a range is a mean over photon energy.", "The lowest plasmon is taken as the first energy at which ε₁ rises through zero with an ε₂ under 2, or under 5 if that zero is sharp. The strongest peak of energy loss can lie far higher. Over 8 eV ε₁ often grazes zero, so the plasmon can be many eV wide, and another zero could have counted. Its energy hasn't been tested against measurement."], "structure": {"cell": {"a": 4.603, "b": 11.81, "c": 15.117}, "sites": [["Ba", "4c", 0, 0.0056, 0.25], ["Ba", "8f", 0, 0.2833, 0.106], ["Pd", "4c", 0, 0.6923, 0.25], ["Pd", "8f", 0, 0.4307, 0.585], ["In", "4a", 0, 0, 0]], "relaxed_in": "r²SCAN", "starting_structure": "a calculated one from the Alexandria database"}, "values": {"unscreened_plasma_energy_of_free_electrons_eV": 2.2, "least_unscreened_plasma_energy_over_polarisations_eV": 1.72, "polarisation_of_plasmon_and_onset": "along a", "lowest_plasmon_eV": 9.11, "interband_onset_eV": null, "reflectance_percent": {"450 nm": 42, "550 nm": 45, "633 nm": 48, "650 nm": 49}, "permittivity_at_633_nm": {"ε1": -1.7, "ε2": 11}, "interband_ε2": {"0.5 eV": 73, "0.75 eV": 39, "1 eV": 27, "1.25 eV": 20, "1.5 eV": 15, "2 eV": 11, "3 eV": 8.3, "5 eV": 3.5}, "plasmonic_quality_−ε1/ε2_at_633_nm": 0.16, "colour_CIELAB": {"L*": 73, "a*": 2, "b*": 3, "C*": 3}, "sunlight_absorbed_by_an_opaque_piece_percent": 47, "daylight_through_a_10_nm_film_percent": 40, "width_of_hyperbolic_range_eV": 0.0, "absorption_of_a_small_sphere_in_water_um2_per_um3": {"400 to 700 nm": 25, "700 to 1350 nm": 8.0}, "mean_interband_ε2_from_800_to_2500_nm": 32}, "ground_state": {"method": "r²SCAN", "program": "dft", "energy_above_hull_meV_per_atom": 36, "magnetic_order": "none"}, "notes_on_the_results": {"notes": ["The free electrons' plasma energy is 2.20 eV (2.8 along a, 1.7 along b and 2.0 along c). The plasmon is given for light polarised along a, where the crystal conducts best. That polarisation's ε₁ first rises through zero at 2.38 eV, but with an ε₂ of 9.7 that is too damped to count as a plasmon. The lowest zero that is sharp, or has little loss, is the plasmon at 9.11 eV. By axis, the lowest plasmons are: none under 8 eV (a zero at 2.38 eV is too damped) along a, 5.82 eV (a zero at 0.41 eV is too damped) along b and none under 8 eV (a zero at 0.17 eV is too damped) along c.", "For light polarised along a, the ε₂ of the transitions between bands is already over 1 at 0.3 eV, the lowest energy that is looked at, so no onset is given. A clear window, in which it stays under 1 just above the plasmon, is looked for only where the plasmon lies under 5 eV.", "At 633 nm, by axis, ε is −2.8 + 9.9i along a, 0.85 + 12i along b and −3.3 + 12i along c. Depending on the polarisation, it reflects 49% along a, 43% along b and 52% along c, a contrast of 8 points by the unrounded values.", "The absorption of a small sphere of it in water has no strong, clear peak between 0.5 and 5 eV, but rises to 118 μm² per μm³ by 5 eV. The sphere's plasmon needs ε₁ near −3.5 and a small ε₂.", "From 1.53 eV to 3.89 eV, ε₁ is negative for one polarisation and positive for another, and that is the widest of several such stretches. But to count as hyperbolic it has to be larger in size than ε₂ in both, and no such range is 0.05 eV wide. Within that stretch it comes nearest at 3.09 eV, where ε is −1.1 + 8.7i along a, 1.6 + 8.2i along b and −1.5 + 8.1i along c."]}, "run_times": {"this_property": ["r²SCAN single point with independent-particle optics (14 atoms, 180 k-points, 269 bands, k·p interpolation between the k-points): 81 s on 16 vCPUs (AMD EPYC)."]}}